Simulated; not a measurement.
{"what": "Modifying a surface, as before an etch: added N, on bare Cu(100)", "coverage": "12 N atoms in the cell, which is 11.8 per nm², or 3/4 for each (1×1) cell of the unreconstructed face", "series": "The coverage changes, through 1, 4, 8, 12 and 16 in the cell.", "method": "Plane-wave PAW DFT in our DFT code, with a smooth cutoff centred on 570 eV, a Γ-centred 3×3 mesh, a dipole correction, and Gaussian smearing of 0.2 eV, extrapolated to zero. Slabs and gases were relaxed in r²SCAN+rVV10. RPBE and rev-vdW-DF2 are single points on the r²SCAN+rVV10 structures and lattice, and of those only rev-vdW-DF2 has dispersion. The cell keeps the untreated lattice, so a modified layer can be strained. Energies have no zero-point, thermal or spin–orbit terms, and none is a barrier. Each slab's energy had a search for lower electronic states, spin-polarised ones included. Each gas is the lowest of a few shapes, in each functional's own lowest spin, which needn't be the measured ground state.", "starting_surface": "Cu₈₀, over 101.4 Å². The slab was cut from the bulk crystal, with 5 atomic layers. The lowest 2 are held at the bulk's places.", "search": "Basin hopping with short anneals, on the learned potentials PET-MAD-XS and PET-MAD-S (1.6), which have no spin, tried 15,256 structures, with the added atoms on the surface, in its bonds and beneath it. From the lowest, 200 more were tried on another learned potential. In at least one round the lowest there didn't count, as part of its layer had come off or stood too high. The lowest structures on like materials, at a lower coverage (repeated at other sites) and with other added elements were also tried here, first on a learned potential. The structure shown was missed by this coverage's own search, and made from the lowest on a material with other elements of the same groups. The surface's own atoms could move, but none was added or lost. A structure didn't count if a molecule had come off, if two like added atoms had bonded, if one lay among the held atoms, or if it stood over 6 Å above the starting top. DFT calculated 21 of them and relaxed 6, with PET-MAD-S choosing the optimiser's steps. DFT ranked them without spin, apart from the few that had a search for lower states, and then tried 16 of the others again with spin. The lowest in this cell needn't be the real surface's form, nor one that it can reach.", "known_errors": "This kind's check against measurements passed for structures, and missed for energies and levels. In r²SCAN+rVV10, 25 bond lengths of adatoms on metals, Si and Ge were off by a mean 1.3% (0.03 Å), and the commonest site was right in all 30 layers, though for I on Ni(100) the lowest structure was a rebuilt one, and not the measured overlayer. It overbound H, O, Cl and I on metals by a mean 12% of the bond to the free atom (0.41 eV in 14 cases, against a mark of 8%), and by 28% in the four with a halogen. On those 14, rev-vdW-DF2 erred by 12% and RPBE by 5%. They take the lowest calculated coverage, which can be below the measured one. In r²SCAN+rVV10, eight changes of a work function, ionisation energy or electron affinity were off by a mean 38% (0.51 eV, against a mark of 25%), and 11 of 12 measured signs were right. The largest error was 87% (2.6 eV), for O on diamond, where the search found a rebuilt layer that the real surface needn't have. Against nine measured enthalpies of reactions among main-group gases, the bare electronic energies were off by a mean 2% (0.16 eV) in r²SCAN+rVV10, 8% in RPBE, 5% in rev-vdW-DF2 and 2% in HSE06. Against four of tungsten's fluorides, which also lack spin–orbit coupling, r²SCAN+rVV10 overbound by a mean 7% (0.9 eV). Removal energies haven't been checked against measurements, and aren't etch rates. They can jump by several eV between coverages, with how well the hole heals. Of about 1,600 whose remaining atoms another calculation also reached, a fifth were over 10% lower with the rest in its lowest known form. RPBE's removal energies can be far below the others'. In one test each on Si, TiN and HfO₂, relaxing the slabs in RPBE at its own volume raised them by 1, 5 and 19% (up to 0.65 eV), which closed under a fifth of that difference. A second search, twice as hard and from another seed, ended over 0.05 eV a cell above or below the first in 3 of 78 plain overlayers, and in 33 of 76 rebuilt layers. Those 33 differed by a median 3% of the mean reaction energy (0.04 eV), and four by over 10%. On the same structures and one k-point, VASP differed from our DFT code by a mean 0.7% in both 173 reaction energies (0.01 eV) and 100 removal energies (0.03 eV). Lower structures can still have been missed. A rebuilt layer's shift of levels depends on the structure that its search ended in, which all the methods share. In 76 such layers a second search moved it by a mean 22% (0.24 eV) in r²SCAN+rVV10, and by up to 2 eV, with a change of sign. It moved 78 plain overlayers' shifts by a mean 4%, and seven of those by 0.05 to 0.5 eV.", "doubts": ["Some of these results are doubtful; see the notes after them."], "lowest_structure_in_r²SCAN+rVV10": "Back bonds broken in the cell: 0. Added atoms that lie beneath a neighbour: 4.", "reaction_energies_eV (negative is downhill)": [{"reaction": "1/2 N₂(g) → N(surface)", "mean_from_the_starting_surface": {"r²SCAN+rVV10": 0.55, "RPBE": 1.39, "rev-vdW-DF2": 0.82}, "methods_on_its_sign": "they agree", "mean_from_8_to_12_in_the_cell": {"r²SCAN+rVV10": 1.55, "RPBE": 2.35, "rev-vdW-DF2": 1.73}}, {"reaction": "N(g) → N(surface)", "mean_from_the_starting_surface": {"r²SCAN+rVV10": -4.24, "RPBE": -3.67, "rev-vdW-DF2": -4.34}, "methods_on_its_sign": "they agree"}, {"reaction": "NH₃(g) → N(surface) + 3/2 H₂(g)", "mean_from_the_starting_surface": {"r²SCAN+rVV10": 1.55, "RPBE": 2.2, "rev-vdW-DF2": 1.66}, "methods_on_its_sign": "they agree"}], "taking_off_an_atom": {"about": "The energy to take one atom of the surface into the gas, alone or with ligands from within 5 Å. PET-MAD-S ranked up to 12 unlike atoms that have enough within that reach, mostly with only their own and the nearest others, and DFT relaxed what the easiest of those left behind. That had no further search, so each value is an upper bound on its reaction's energy in this cell. A lone atom was taken from a modified site. Bonds and moves are net changes, since a like atom can drop into the hole. Only these products were tried.", "from_this_surface": [{"leaves_as": "Cu(g)", "its_unpaired_electrons_in_r²SCAN+rVV10": 1, "energy_eV": {"r²SCAN+rVV10": 4.46, "RPBE": 2.98, "rev-vdW-DF2": 3.74}, "methods_on_the_sign": "they agree", "bonds_cut": {"Cu–Cu": 8, "Cu–N": 2}, "net_bonds_gained_by_the_rest": {"Cu–N": 1}, "atoms_tried": 2, "largest_move_of_the_rest_Å": 0.32}], "from_the_starting_surface": [{"leaves_as": "Cu(g)", "its_unpaired_electrons_in_r²SCAN+rVV10": 1, "energy_eV": {"r²SCAN+rVV10": 4.73, "RPBE": 3.5, "rev-vdW-DF2": 4.13}, "methods_on_the_sign": "they agree", "bonds_cut": {"Cu–Cu": 8}, "atoms_tried": 1, "largest_move_of_the_rest_Å": 0.03}]}, "the_modified_layer": {"about": "All in r²SCAN+rVV10, as means over each group. For the surface's own atoms, two numbers are the values before and after the modification. Bonds are judged by distance. A back bond joins two of the starting surface's atoms, other than H and terminal groups, and counts as broken once it's 25% longer or another atom has gone into it. ICOHP (more negative for a stronger covalent bond, and not a bond energy) and the bond order ICOBI come from our DFT code's own, still provisional projection, and compare only between bonds of the same elements. Bader's charges are left out where their basins are in doubt. Löwdin's depend on the projection, and show only trends.", "added_atoms": [{"atoms": "6 N, bonded to 5 Cu", "height_over_those_Å": 0.46, "Bader_charge_e": -1.27, "Löwdin_charge_e": -1.28, "N–Cu": {"length_Å": 1.838, "range_Å": [1.79, 2.04], "ICOHP_eV": -3.16, "ICOBI": 0.38}}, {"atoms": "4 N, bonded to 6 Cu, with at least one of those over 0.6 Å above it", "height_over_those_Å": 0.04, "Bader_charge_e": -1.28, "Löwdin_charge_e": -1.31, "N–Cu": {"length_Å": 1.896, "range_Å": [1.85, 1.99], "ICOHP_eV": -2.54, "ICOBI": 0.28}}, {"atoms": "2 N, bonded to 4 Cu", "height_over_those_Å": 0.49, "Bader_charge_e": -1.19, "Löwdin_charge_e": -1.23, "N–Cu": {"length_Å": 1.806, "ICOHP_eV": -3.47, "ICOBI": 0.42}}], "lowest_and_highest_added_atom_over_the_starting_top_Å": [-3.34, 1.0], "mean_distance_to_the_nearest_like_added_atom_Å": {"N": 3.61}, "the_surface's_atoms": [{"atoms": "14 Cu, bonded to 1 N of the added atoms", "rise_Å": 0.1, "Bader_charge_e": [0.01, 0.2], "change_of_Löwdin_charge_e": 0.19, "back_bonds_an_atom": {"before": 12.0, "kept": 12.0}, "kept_back_bonds": {"to": "Cu", "length_Å": [2.519, 2.586], "ICOHP_eV": [-0.81, -0.69], "ICOBI": [0.103, 0.092]}}, {"atoms": "24 Cu, bonded to 2 N of the added atoms", "rise_Å": 0.4, "Bader_charge_e": [-0.01, 0.5], "change_of_Löwdin_charge_e": 0.49, "back_bonds_an_atom": {"before": 9.3, "kept": 9.3}, "kept_back_bonds": {"to": "Cu", "length_Å": [2.506, 2.594], "ICOHP_eV": [-0.87, -0.51], "ICOBI": [0.118, 0.065]}}], "broken_back_bonds_in_the_cell": 0}, "levels_eV": {"work_function_before_and_after": {"r²SCAN+rVV10": [4.59, 4.6], "RPBE": [4.34, 4.3], "rev-vdW-DF2": [4.76, 4.77]}, "its_change": {"r²SCAN+rVV10": 0.01, "RPBE": -0.04, "rev-vdW-DF2": 0.01}}, "other_structures": {"others_that_r²SCAN+rVV10_relaxed_to_within_0.01_to_0.2_eV_a_cell": 2}, "structure": {"about": "Relaxed in r²SCAN+rVV10, in Cartesian Å, and without its 16 deepest atoms.", "cell": [[10.07, 0.0, 0.0], [0.0, 10.07, 0.0], [0.0, 0.0, 27.0]], "added": ["N 7.55 2.51 10.09", "N 7.55 7.56 10.09", "N 2.52 7.56 9.73", "N 2.52 2.51 9.73", "N 5.07 5.04 9.58", "N 10.04 5.04 9.58", "N 5.07 10.07 9.58", "N 10.04 10.07 9.58", "N 2.52 2.42 5.77", "N 2.52 7.65 5.77", "N 9.98 5.04 5.75", "N 5.13 5.04 5.75"], "others": ["Cu 6.33 8.79 9.61", "Cu 8.78 1.28 9.61", "Cu 6.33 1.28 9.61", "Cu 8.78 8.79 9.61", "Cu 6.33 3.75 9.59", "Cu 8.78 6.32 9.59", "Cu 8.78 3.75 9.59", "Cu 6.33 6.32 9.59", "Cu 1.25 3.77 9.53", "Cu 3.79 6.30 9.53", "Cu 3.79 3.77 9.53", "Cu 1.25 6.30 9.53", "Cu 3.79 1.25 9.51", "Cu 1.25 8.82 9.51", "Cu 1.25 1.25 9.51", "Cu 3.79 8.82 9.51", "Cu 2.52 7.57 7.69", "Cu 2.52 2.50 7.69", "Cu 2.52 5.04 7.65", "Cu 5.08 5.04 7.65", "Cu 10.03 5.04 7.65", "Cu 10.00 2.47 7.62", "Cu 5.11 2.47 7.62", "Cu 5.11 7.60 7.62", "Cu 10.00 7.60 7.62", "Cu 7.55 10.07 7.61", "Cu 7.55 5.04 7.60", "Cu 7.55 7.59 7.60", "Cu 7.55 2.48 7.60", "Cu 5.09 10.07 7.56", "Cu 10.02 10.07 7.56", "Cu 2.52 10.07 7.55", "Cu 3.79 3.76 5.73", "Cu 1.24 3.76 5.73", "Cu 3.79 6.31 5.73", "Cu 1.24 6.31 5.73", "Cu 6.38 6.46 5.70", "Cu 8.73 6.46 5.70", "Cu 8.73 3.61 5.70", "Cu 6.38 3.61 5.70", "Cu 3.94 8.89 5.69", "Cu 1.09 8.89 5.69", "Cu 1.09 1.18 5.69", "Cu 3.94 1.18 5.69", "Cu 6.35 1.21 5.68", "Cu 8.75 8.86 5.68", "Cu 8.75 1.21 5.68", "Cu 6.35 8.86 5.68", "Cu 2.52 2.52 3.78", "Cu 2.52 5.04 3.78", "Cu 2.52 7.55 3.78", "Cu 2.52 0.00 3.78", "Cu 5.04 2.52 3.78", "Cu 5.04 5.04 3.78", "Cu 5.04 7.55 3.78", "Cu 5.04 0.00 3.78", "Cu 7.55 2.52 3.78", "Cu 7.55 5.04 3.78", "Cu 7.55 7.55 3.78", "Cu 7.55 0.00 3.78", "Cu 0.00 2.52 3.78", "Cu 0.00 5.04 3.78", "Cu 0.00 7.55 3.78", "Cu 0.00 0.00 3.78"]}, "notes_on_the_results": {"doubts": ["An added atom is bonded to a held one, so the slab is thin for this layer."]}, "run_times": ["r²SCAN+rVV10 relaxation of the starting surface in our DFT code, with other functionals' single points (80 atoms): 1,246 s on 16 vCPUs (AMD EPYC).", "r²SCAN+rVV10 relaxations of a gas in our DFT code, with other functionals' single points, 5 runs (1 to 4 atoms): 29 to 352 s each on 8 vCPUs (AMD EPYC, Intel Xeon).", "relaxations with the treatment undone, on the learned potential PET-MAD-S (1.6): 19 s on 32 vCPUs (AMD EPYC 9755).", "r²SCAN+rVV10 relaxations of the surfaces that products leave behind, in our DFT code, with other functionals' single points, 2 runs (79 to 91 atoms): 640 to 1,920 s each on 32 vCPUs (AMD EPYC, Intel Xeon 6975P-C).", "basin hopping on the learned potentials PET-MAD-XS and PET-MAD-S (1.6), 2 runs (92 atoms): 1,364 to 2,626 s each on 16 vCPUs (AMD EPYC, Intel Xeon).", "random changes to structures, with no calculation: 11 s on 4 vCPUs (AMD EPYC).", "relaxations with a learned potential, and not DFT, 5 runs (92 atoms): 1 to 39 s each on one shared H100.", "r²SCAN+rVV10 relaxations of a coverage's candidates in our DFT code, with other functionals' single points, 3 runs (92 atoms): 1,655 to 4,479 s each on 32 vCPUs (AMD EPYC, Intel Xeon, Intel Xeon 6975P-C)."]}